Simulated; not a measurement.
{"formula": "La6RuPt2", "space_group": "P2_1/c", "property": "orbital make-up of the electronic states", "method": {"name": "r²SCAN, with Löwdin's projections of the states", "program": "our DFT code", "known_error": "In our tests on 61 crystals, our DFT code and VASP agreed within 0.05 eV on a centre and 1 point on a share nine times in ten, but another choice of orbitals often changes a share by 10 to 60% of itself, and typically moves a centre by 0.1 eV, or by 0.3 for an early metal's d and 0.7 for a metal's p."}, "notes": ["Our DFT code projects the states on free atoms' orbitals, made orthogonal by Löwdin's method, and our own script averages over energy, so counts and shares are approximate.", "A shell's centre is the mean energy of the middle 80% of its filled states, over all its element's atoms, and its marks are the means around their 10% and 90% points. Its count includes its share of the bonds, so a formally empty shell has one too.", "Energies are from the Fermi level, and states are counted down to −12 eV, or −17 for La 5d. A shell may have gaps between its marks, so its centre is a mean and needn't be a level. Weight in a distant band can pull a mark far out, and the centre too.", "Densities of states are of both spins, and are converged to about 5%, except beside narrow peaks and in dips. Those at the Fermi level are averaged over about 0.1 eV, so beside a steep edge they take in its tail.", "The rest of the states lies in shells that aren't named, such as most elements' outer s, or in no orbital, as between the atoms. Most metals' empty p shells aren't projected on, so their neighbours' counts and shares take in part of that weight.", "The d shell of La is wide enough to take in part of the neighbours' states, so its weight in the filled states and at the Fermi level can be too high.", "The f shell of La is empty in the free atom, so its count is mixed in from other states, and its weight in the filled states and at the Fermi level depends much on the projection.", "These states are calculated without spin–orbit coupling, which would split Pt 5d."], "structure": {"cell": {"a": 7.012, "b": 7.537, "c": 12.254, "beta": 119.65}, "sites": [["La", "4e", 0.0828, 0.0563, 0.2456], ["La", "4e", 0.2564, 0.6847, 0.0815], ["La", "4e", 0.3817, 0.1829, 0.0652], ["Ru", "2a", 0, 0, 0], ["Pt", "4e", 0.33, 0.1086, 0.7803]], "relaxed_in": "r²SCAN", "starting_structure": "a calculated one from the Alexandria database"}, "values": {"filled_shells": {"La 5d": {"electrons_per_atom": 2.1, "centre_eV": -1.77, "lower_mark_eV": -3.9, "upper_mark_eV": -0.2}, "La 4f": {"electrons_per_atom": 0.2, "centre_eV": -2.01, "lower_mark_eV": -3.7, "upper_mark_eV": -0.2}, "Ru 4d": {"electrons_per_atom": 7.4, "centre_eV": -2.28, "lower_mark_eV": -2.7, "upper_mark_eV": -1.8}, "Pt 5d": {"electrons_per_atom": 8.9, "centre_eV": -3.55, "lower_mark_eV": -3.9, "upper_mark_eV": -3.0}}, "states_at_the_fermi_level_per_eV_per_atom": 1.0, "mean_states_per_eV_per_atom_in_ranges_from_the_fermi_level": {"−1.5 to 0 eV": 0.73, "−0.3 to 0 eV": 1.02, "0 to 0.3 eV": 0.98, "0 to 1.5 eV": 1.33}, "shares_at_the_fermi_level_percent": {"La 5d": 72, "La 4f": 7, "Ru 4d": 3, "Pt 5d": 3, "the rest": 16}, "states_at_the_fermi_level_per_eV_per_atom_of_its_element": {"La 5d": 1.07, "La 4f": 0.099, "Ru 4d": 0.28, "Pt 5d": 0.12}}, "ground_state": {"method": "r²SCAN", "program": "our DFT code", "energy_above_hull_meV_per_atom": 25, "magnetic_order": "none"}, "notes_on_the_results": {"notes": ["Within 1.5 eV of the Fermi level the density of states, per eV and atom and averaged over about 0.1 eV, is highest (1.83) at +1.45 eV. Within 1.5 eV of the Fermi level it is lowest (0.29) at the lower end of that range."]}, "run_times": {"this_property": ["Our DFT code, r²SCAN single point with density of states (18 atoms, 100 k-points, 630-point k-mesh for the density of states): 2.4 min on 16 vCPUs (AMD EPYC)."]}}